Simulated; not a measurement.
{"property": "capture of carriers at a defect's level", "host": "wurtzite GaN", "formula": "GaN", "space_group": "P6_3mc", "defect": "In on a site of Ga next to a vacancy of N", "symbol": "In_Ga–v_N", "level": "(+3/+2)", "series": ["Capture at the levels of In_Ga–v_N in wurtzite GaN", "Capture at the (+3/+2) level of In_Ga in wurtzite GaN, alone and with a neighbouring defect", "Capture at the (+3/+2) level of v_N in wurtzite GaN, alone and with a neighbouring defect"], "method": "Every value is calculated by DFT, and not measured, in our plane-wave PAW DFT code. Each is under its method's name: the screened hybrid HSE06; DD-r²SCAN, which is r²SCAN with a share of 1/ε∞ = 0.184 of unscreened exact exchange; the middle-range hybrid HISS; or plain r²SCAN, whose gap is too narrow. The cell has 156 sites, on r²SCAN's lattice, with one mean-value k-point and smooth cutoffs centred on 480 eV (HSE06 and HISS) and 510 eV (DD-r²SCAN and r²SCAN). Each charge's start came from a search of many sites, shapes and spins in r²SCAN and HSE06, on an earlier build. HSE06 relaxed those starts. To find two states that a downhill path joins, one charge's structure is then given the other charge and relaxed. Each method relaxed both states at those spins, and followed each along the line through the minima, with closed shells kept unpolarised. Lower electronic states were searched for at both minima's structures, and not at the other points. The points take a looser SCF tolerance than the default, which moved a test's energy by under 0.2 meV. Where the carrier leaves its orbital on the defect, the difference of the two curves is extended as a straight line. Levels have Kumagai and Oba's correction (Phys. Rev. B 89, 195205), and count from that method's own band edges. The ions beyond the cell are added, as a second vibration that a point charge displaces, to the relaxation energies, Huang–Rhys factors, light, barriers and cross-sections. Cross-sections follow Alkauskas, Yan and Van de Walle (Phys. Rev. B 90, 075202), on each method's anharmonic curves. All take HSE06's electron–phonon coupling with the bands within 26 meV of the edge, uncorrected for the cell's charge, and a point charge's Sommerfeld factor at HSE06's harmonic mean mass. That analysis is by our own code. There is no spin–orbit coupling, dispersion term, vibrational entropy or narrowing of the gap by vibrations.", "lab_check": {"result": "This kind missed most of the marks that were set before it was compared with measurements. Only its levels passed. The figures are HSE06's, mostly for Si, Ge and GaN, and no gate oxide or silicon nitride was checked.", "levels": "Passed in HSE06 and DD-r²SCAN, and missed in the other two. 55 of 57 were found, and missed by 0.13 eV on average (10% of the gap), and by up to 0.67. DD-r²SCAN's missed by 0.13, HISS's by 0.18 and r²SCAN's by 0.28. Differences within a host missed by 0.14 eV, which is 90% of their mean size, though those over 0.2 eV had the right sign in 93% of pairs. The only three in oxides (Ga₂O₃ and ZnO) were all about 0.4 eV too shallow (34 to 71% of their depth). HSE06's gaps of GaN and AlN are 8% too narrow, and the other hybrids' 5 to 16% too wide. Oxides' gaps may be further off.", "relaxation_energies": "Missed. 20 were too large by 0.17 eV on average (53% of the measured mean), as an offset and not a factor, and the other hybrids' were larger still. In GaN about 0.07 eV of that comes from how the measured ones are defined. Changes within a host were good to 28%, and those over 0.1 eV had the right sign in 96% of pairs. Ten phonon energies were 37% too low, largely as they leave out the ions beyond the cell.", "light": "Missed. All 16 energies were too low, by 0.45 eV on average (17%; DD-r²SCAN's missed by 12% and HISS's by 11%) and by up to 1.3 in ZnO, though changes over 0.2 eV within a host all had the right sign. Ten widths in GaN were within 11% on average, but their order was unreliable.", "cross_sections": "Missed badly. 30 of 44 got a value. The 16 that release under three times their relaxation energy were off by a median factor of 10, and by up to 10⁵. The other 14 were off by a median factor of about 6,000, and by up to 10¹⁰ or more, nearly all too low, as were all 7 at attractive centres.", "barriers": "Missed. The cross-sections' own had a value for only 11, which missed by 0.02 eV on average, or as much as their size. Of the 16 classical barriers on the curves, 8 were under 0.1 eV, and the rest were 0.12 to 2.3 eV. So a high barrier or a small cross-section here doesn't show that the real capture is slow."}, "known_error": "A random sample, of 69 levels of 25 defects, was repeated in HSE06 in a cell about twice as large, at one k-point. In gaps over 2 eV the levels moved by 0.3% of the gap on average, the relaxation energies by 1.5% of their mean and the barriers by 5% of theirs. In narrower gaps those were 1.3%, 7% and 27%, the last mostly in a few cases. Cross-sections typically moved under twofold, but at worst by over 10⁵ (in Ge). By the later, fuller set of those repeats, about one in nine distances between the minima, and one in seven Huang–Rhys factors, moved by 10% or more. Searching 26 crossings in all coordinates changed their barriers by about 20% of their mean, and lowered 5 by over 0.1 eV. In a small cell, VASP's HSE06 repeated 172 sums of the two relaxation energies to 0.3% of their mean in the wider gaps, and to 0.5% in the narrower. In one more it ended in another electronic state, and was 55% higher. A barrier that rests on an extended curve is rough. Searching 61 defects again, with three times the random moves, found a lower state at 7 of their 183 stable charges (4%).", "definitions": "Q is the mass-weighted distance along the straight line from the higher charge's minimum (x = 0) to the lower's (x = 1). A charge's relaxation energy is its energy at the other's structure above its own minimum. Its phonon energy is from the cell's curvature along Q about that minimum, and its Huang–Rhys factor counts the phonons in its relaxation. A barrier on the curves is the least classical energy at which the two states meet, with the carrier at its band's edge. Tunnelling or a crossing off the line can make a real activation energy far lower, and a repulsive centre's field adds to it. Marcus's is (released − λ)²/4λ, for the mean relaxation energy λ, where the two are within twofold. A capture is inverted if it releases more than the final charge's relaxation energy. Light's energies are vertical ones, between the level and that band's edge. They're given where they lie in the gap and both charges keep the carrier on the defect, and don't show that it glows. A width is at half height, for a Gaussian. It takes one vibration along the line for all those in the cell, and so is narrower than they would give wherever soft and stiff ones both take part. A cross-section is for direct capture by many phonons alone, into one final structure, and is the coefficient over √(3kT/m), with the density-of-states mass. It leaves out capture through excited or hydrogen-like states, other vibrations, Auger capture and light, so a real one can be far larger. The carrier is taken to be in its band, though many oxides trap holes by themselves. A host's atom between the sites, with an empty site beside it, has sometimes just swung aside by about 1 Å, with its bonds whole. A small v is a vacancy.", "notes_with_values_in_HSE06_unless_they_name_another_method": ["Some of these results are doubtful; see the notes after them."], "band_gap_eV": {"HSE06": 3.21, "DD-r²SCAN": 3.69, "HISS": 4.06, "r²SCAN": 2.36}, "level_above_valence_band_eV": {"HSE06": 0.06, "DD-r²SCAN": 0.25, "HISS": 0.46, "r²SCAN": -0.52}, "distance_between_the_minima_u½Å": {"HSE06": 4.58, "DD-r²SCAN": 4.56, "HISS": 4.63, "r²SCAN": 4.42}, "longest_move_of_an_atom_Å": {"HSE06": 0.34, "DD-r²SCAN": 0.35, "HISS": 0.35, "r²SCAN": 0.33}, "part_of_each_relaxation_energy_from_ions_beyond_the_cell_eV": 0.14, "states": [{"charge": 3, "net_spin_μB": 0, "structure_in_HSE06": "One In lies on a 4-fold site of Ga, with 3 N at 2.04 to 2.05 Å. A 4-fold site of N is empty, 2.19 Å from the In.", "relaxation_is_a_rough_one_from_an_extended_curve_in": "r²SCAN", "relaxation_energy_eV": {"HSE06": 0.74, "DD-r²SCAN": 0.76, "HISS": 0.85, "r²SCAN": 0.6}, "phonon_energy_meV": {"HSE06": 16, "DD-r²SCAN": 16, "HISS": 16, "r²SCAN": 15}, "Huang_Rhys_factor": {"HSE06": 40.0, "DD-r²SCAN": 41.0, "HISS": 45.0, "r²SCAN": 33.0}}, {"charge": 2, "net_spin_μB": 1, "structure_in_HSE06": "One In lies on a 4-fold site of Ga, with 3 N at 2.10 to 2.11 Å. A 4-fold site of N is empty, 1.84 Å from the In.", "relaxation_energy_eV": {"HSE06": 0.92, "DD-r²SCAN": 0.92, "HISS": 1.0, "r²SCAN": 0.8}, "phonon_energy_meV": {"HSE06": 18, "DD-r²SCAN": 18, "HISS": 19, "r²SCAN": 17}, "Huang_Rhys_factor": {"HSE06": 44.0, "DD-r²SCAN": 44.0, "HISS": 46.0, "r²SCAN": 40.0}}], "electron_capture": {"reaction": "In_Ga–v_N(+3) + e⁻ → In_Ga–v_N(+2)", "centre": "attractive", "energy_released_eV": {"HSE06": 3.15, "DD-r²SCAN": 3.44, "HISS": 3.6, "r²SCAN": 2.89}, "barrier_rests_on_an_extended_curve_in": "HSE06, DD-r²SCAN, HISS and r²SCAN", "Marcus's_barrier_eV": {"HSE06": 1.64, "DD-r²SCAN": 2.01, "HISS": 1.93, "r²SCAN": 1.71}, "emitted_light_eV": {"HSE06": 2.24, "DD-r²SCAN": 2.52, "HISS": 2.6, "r²SCAN": 2.08}, "its_width_at_0_K_eV": {"HSE06": 0.39, "DD-r²SCAN": 0.39, "HISS": 0.4, "r²SCAN": 0.37}, "doubts_on_the_cross_section": "In HSE06 the capture releases over three times its relaxation energy, where one vibration gives far too little, and other routes usually take over. An attractive centre often captures much faster through its hydrogen-like states.", "direct_multiphonon_cross_section_at_300_K_cm²": {"HSE06": "under 1e-24", "DD-r²SCAN": "under 1e-24", "HISS": "under 1e-24", "r²SCAN": 1.7e-24}, "in_HSE06": {"coupling_eV_per_u½Å": 0.039, "coupling_taken_at": "In_Ga–v_N(+2)", "Sommerfeld_factor_at_300_K": 22.0}}, "hole_capture": {"reaction": "In_Ga–v_N(+2) + h⁺ → In_Ga–v_N(+3)", "centre": "repulsive", "energy_released_eV": {"HSE06": 0.06, "DD-r²SCAN": 0.25, "HISS": 0.46, "r²SCAN": -0.52}, "barrier_on_the_curves_eV": {"HISS": 0.05}, "Marcus's_barrier_eV": {"HSE06": 0.18, "DD-r²SCAN": 0.1, "HISS": 0.06, "r²SCAN": 0.53}, "absorbed_light_that_frees_the_carrier_eV": {"HSE06": 0.97, "DD-r²SCAN": 1.17, "HISS": 1.46, "r²SCAN": 0.28}, "doubts_on_the_cross_section": "In r²SCAN the curves cross close to the minimum at which the coupling was taken, where a coupling that is linear in the move vanishes, so the cross-section may be off tenfold or more, mostly by being too small. With the coupling at In_Ga–v_N(+2) instead, HSE06 gives 2.9e-21 cm². A point charge overstates the repulsion of so heavy or weakly screened a carrier.", "direct_multiphonon_cross_section_at_300_K_cm²": {"HSE06": 2.6e-23, "DD-r²SCAN": 7.5e-22, "HISS": 5.2e-21, "r²SCAN": "under 1e-24"}, "its_range_among_the_hybrids_in_decades": 2.3, "in_HSE06": {"coupling_eV_per_u½Å": 0.0032, "coupling_taken_at": "In_Ga–v_N(+3)", "Sommerfeld_factor_at_300_K": 7.2e-05, "coefficient_at_300_K_cm³_per_s": 2.6e-16, "cross_section_cm²": {"150 K": "under 1e-24", "450 K": 6.3e-22}, "its_activation_energy_near_300_K_eV": 0.24}}, "agreement_between_methods": {"the_level_lies": {"in the gap's lower half": "HSE06, DD-r²SCAN and HISS", "outside the gap": "r²SCAN"}, "the_lower_barrier_on_the_curves_is": {"the hole's": "HSE06, DD-r²SCAN, HISS and r²SCAN"}, "the_electron's_capture_is": {"inverted": "HSE06, DD-r²SCAN, HISS and r²SCAN"}, "the_hole's_capture_is": {"not inverted": "HSE06, DD-r²SCAN, HISS and r²SCAN"}, "range_of_λ_among_the_hybrids_as_percent_of_its_mean": 12}, "atoms_in_HSE06": {"orbital_that_takes_the_carrier": "By Löwdin's projections at x = 0.5 and one k-point, which can make like atoms differ, it has 25% on In1 (mostly p), 11% on Ga1 (mostly p), 11% on Ga2 (mostly p) and 7% on Ga3 (mostly p), and 6% on the half of the atoms that is furthest from the defect.", "bonds_and_near_distances_that_change_most_Å_from_+3_to_+2": ["Ga2–In1 3.743 → 3.319", "Ga1–In1 3.737 → 3.315", "Ga3–In1 3.784 → 3.381", "N2–In1 2.041 → 2.097", "N1–In1 2.040 → 2.096", "N3–In1 2.053 → 2.107", "N1–Ga5 1.978 → 1.953", "N2–Ga4 1.978 → 1.953", "N4–Ga5 1.915 → 1.938"], "shortest_distances_between_a_vacancy's_neighbours_Å": ["Ga–In 3.74 → 3.32 (3.18 in the perfect crystal)", "Ga–In 3.74 → 3.32 (3.18 in the perfect crystal)", "Ga–In 3.78 → 3.38 (3.18 in the perfect crystal)", "Ga–Ga 3.89 → 3.62 (3.18 in the perfect crystal)", "Ga–Ga 3.95 → 3.69 (3.18 in the perfect crystal)", "Ga–Ga 3.96 → 3.69 (3.18 in the perfect crystal)"], "columns": "atom | place at x = 0, in Å from the defect's middle | move to x = 1, in Å | moments at x = 0 and 1, in μB | Bader charges likewise", "nearest_atoms": ["In1 | -0.90 0.52 0.35 | 0.28 -0.16 -0.10 | 0.00 0.24 | 1.48 1.20", "N1 | -2.41 -0.62 -0.42 | 0.04 0.03 0.02 | 0.00 0.04 | -1.62 -1.64", "N2 | -0.67 2.40 -0.42 | 0.00 -0.05 0.02 | 0.00 0.04 | -1.62 -1.64", "N3 | -0.68 0.39 2.39 | 0.00 0.00 -0.03 | 0.00 0.04 | -1.62 -1.64", "Ga1 | 0.89 -2.76 0.43 | -0.01 0.16 -0.04 | 0.00 0.10 | 1.57 1.49", "Ga2 | 2.84 0.61 0.43 | -0.15 -0.07 -0.05 | 0.00 0.10 | 1.57 1.49", "Ga3 | 0.90 -0.51 -2.82 | -0.01 0.00 0.17 | 0.00 0.08 | 1.60 1.54", "Ga4 | -2.32 3.23 0.29 | 0.02 -0.05 0.00 | 0.00 0.01 | 1.68 1.69", "Ga5 | -3.96 0.39 0.29 | 0.05 0.01 0.00 | 0.00 0.01 | 1.68 1.69", "N4 | -5.50 -0.53 -0.36 | 0.02 0.01 0.01 | 0.00 0.01 | -1.67 -1.68"]}, "curves_in_HSE06": {"columns": "x | Q in u½Å | the cell's energy in eV above its own minimum, of In_Ga–v_N(+3) | of In_Ga–v_N(+2). Brackets mark a point that the curve leaves out, as one charge's electrons are changing their state there or before it, and a dash one that wasn't obtained.", "points": ["-2.06 | -9.41 | 2.613 | –", "-1.52 | -6.95 | 1.407 | (4.167)", "-1.00 | -4.56 | 0.601 | 2.802", "-0.48 | -2.20 | 0.140 | 1.619", "0.00 | 0.00 | 0.000 | 0.772", "0.25 | 1.14 | 0.038 | 0.444", "0.50 | 2.29 | 0.151 | 0.202", "0.75 | 3.43 | 0.338 | 0.051", "1.00 | 4.58 | 0.594 | 0.000", "1.41 | 6.47 | (1.132) | 0.147", "1.83 | 8.39 | (1.552) | 0.595", "2.31 | 10.59 | – | (1.081)", "3.12 | 14.30 | – | (3.664)"]}, "host_crystal": {"primitive_cell_Å": ["3.1839 0.0000 0.0000", "-1.5920 2.7574 0.0000", "0.0000 0.0000 5.1846"], "supercell_matrix": [[3, -1, 1], [-2, -3, 2], [1, -2, -2]], "nearest_image_Å": 12.6, "means_over_directions_in_r²SCAN": {"optical_permittivity": 5.43, "static_permittivity": 9.95, "mean_longitudinal_optical_phonon_meV": 91}, "masses_of_one_band_and_valley_in_HSE06": {"electron": {"density_of_states": 0.2, "harmonic_mean": 0.2}, "hole": {"density_of_states": 1.4, "harmonic_mean": 0.51}}}, "notes_on_the_results": {"notes_with_values_in_HSE06_unless_they_name_another_method": ["In r²SCAN the level lies outside the gap, so one of the two charges would give up its carrier to a band."]}, "run_times": ["HSE06 relaxation and search for lower electronic states in our DFT code, 3 runs (155 atoms): 19 to 23 s each on one H100.", "HSE06 in our DFT code: both charges' relaxations, the points of both curves, and the searches for lower electronic states (155 atoms): 158 s on one H100.", "HSE06 relaxation of the perfect supercell, and band edges in the primitive cell, in our DFT code (156 atoms): 19 s on one H200.", "HSE06 electron–phonon couplings with the band edges in our DFT code (155 atoms): 113 s on one H100.", "DD-r²SCAN in our DFT code: both charges' relaxations, the points of both curves, and the searches for lower electronic states (155 atoms): 252 s on one H100.", "DD-r²SCAN relaxation of the perfect supercell, and band edges in the primitive cell, in our DFT code (156 atoms): 17 s on one H200.", "HISS in our DFT code: both charges' relaxations, the points of both curves, and the searches for lower electronic states (155 atoms): 194 s on one H100.", "HISS relaxation of the perfect supercell, and band edges in the primitive cell, in our DFT code (156 atoms): 28 s on one H200.", "r²SCAN in our DFT code: both charges' relaxations, the points of both curves, and the searches for lower electronic states (155 atoms): 933 s on 32 vCPUs (Intel Xeon).", "r²SCAN relaxation of the perfect supercell, and band edges in the primitive cell, in our DFT code (156 atoms): 12 s on one H200."]}